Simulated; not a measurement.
{"formula": "UNi4Zn", "space_group": "F-43m", "property": "plasma frequency and Fermi velocity", "method": {"name": "r²SCAN", "program": "The DFT code and BoltzTraP2 26.3.1", "known_error": "In our tests on 28 metals, its plasma frequencies missed the measured ones by 13% in the median and were mostly too high, most of all in the magnets Fe and FeSn, at 1.7 and 2.6 times the measured."}, "notes": ["BoltzTraP2 interpolated the bands from 396 irreducible k-points. The sums over the Fermi surface are at 300 K, without spin–orbit coupling, averaged over magnetic domains. The plasma frequency is Drude's, unscreened. All electrons are taken to have one mean free path λ, which isn't calculated. Correlations that make electrons heavier are left out.", "In reality an actinide's 5f bands are much changed by spin–orbit coupling and by correlation, which are left out, so these figures are only a rough guide wherever those bands reach the Fermi level.", "These are the figures of the magnetic order that is given, and can change much with that order.", "The remaining notes are on the crystal's structure and ground state.", "A partly filled 5f shell has several states in r²SCAN, and a calculation can end in one that is up to 0.1 eV per atom above the lowest, with another gap and another ranking of the magnetic orders. In our tests, r²SCAN's volumes for metals with moments on uranium ran from 4% too small to 7% too large.", "DFT can miss strong correlation in the 5f bands of uranium, so the real states at the Fermi level may be quite different.", "r²SCAN can give a metal moments that are too large, or that the real one lacks, and can choose the wrong order."], "caution": "The crystal's structure or ground state is in some doubt; see the notes after the results.", "values": {"plasma_frequency_eV": 1.19, "rms_fermi_velocity_1e5_m_per_s": 0.85, "resistivity_times_mean_free_path_1e-16_ohm_m2": 37.7}, "structure": {"cell": {"a": 6.833}, "sites": [["U", "4a", 0, 0, 0], ["Ni", "16e", 0.6238, 0.6238, 0.6238], ["Zn", "4c", 0.25, 0.25, 0.25]], "relaxed_in": "r²SCAN", "starting_structure": "a calculated one from the Materials Project"}, "ground_state": {"method": "r²SCAN", "program": "dft", "energy_above_hull_meV_per_atom": 0, "magnetic_order": "antiferromagnetic"}, "notes_on_the_results": {"notes": ["On their own k-mesh, these sums have 1.00 states per eV and atom at the Fermi level.", "The remaining notes are on the crystal's structure and ground state.", "The ground state's moments on uranium are the spins alone, without the orbital moments that spin–orbit coupling brings. The real moments on uranium, and their order, may be quite different, and in many such metals they vanish.", "In its magnetic order, a distortion strains the crystal by up to 0.4% and shifts atoms by up to 0.02 Å, which is averaged out in the structure that is given."]}, "run_times": {"this_property": ["r²SCAN single point with band energies, 5 runs (12 atoms, 500 k-points, spin-polarised): from 71 s (bands at 144 k-points) to 2.5 min (bands at 396 k-points) on 16 vCPUs (AMD EPYC), summing to 9.2 min.", "BoltzTraP2, band interpolation and Boltzmann transport, 3 runs (12 atoms, 20 bands): from 6 s (144 irreducible k-points) to 9 s (396 irreducible k-points) on 4 vCPUs, summing to 23 s.", "Together these used 2.5 vCPU-hours."]}}